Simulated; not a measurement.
{"formula": "Nb2Ru3Ge2", "space_group": "R3m", "property": "Bader charges", "method": {"name": "r²SCAN, with Bader's analysis of the density", "program": "our DFT code", "known_error": "In our tests on over 100 crystals, our DFT code's and VASP's mean charges of an element differed by 0.01 e in the median, and by about 0.3 e at most, in perchlorates, where our DFT code's match a calculation with all the electrons."}, "notes": ["Sites are numbered by element in the order of the structure's list, and are given only where an element's atoms differ by 0.05 e or more.", "A Bader charge is not an oxidation state: in a salt it's usually smaller, and in an alloy it also counts how the atoms share the space.", "Our own script averages the atoms' charges, and gives any maximum of the density on a bond between two like atoms of a non-metal or metalloid to those atoms.", "The remaining notes are on the crystal's structure and ground state.", "In an intermetallic compound, boride, carbide or silicide of a transition metal, the gap in r²SCAN can be too wide as well as too narrow."], "structure": {"cell": {"a": 4.29, "c": 20.887}, "sites": [["Nb", "3a", 0, 0, 0], ["Nb", "3a", 0, 0, 0.4899], ["Ru", "3a", 0, 0, 0.1223], ["Ru", "3a", 0, 0, 0.6185], ["Ru", "3a", 0, 0, 0.8713], ["Ge", "3a", 0, 0, 0.2527], ["Ge", "3a", 0, 0, 0.7411]], "relaxed_in": "r²SCAN", "starting_structure": "a calculated one from the Open Quantum Materials Database"}, "values": {"mean_charges_e": {"Nb": 1.33, "Ru": -0.82, "Ge": -0.11}, "charges_of_unlike_sites_e": {"Ru1": -0.97, "Ru2": -0.9, "Ru3": -0.57, "Ge1": 0.0, "Ge2": -0.22}, "mean_basin_volumes_Å3": {"Nb": 13.5, "Ru": 17.3, "Ge": 16.0}}, "ground_state": {"method": "r²SCAN", "program": "our DFT code", "energy_above_hull_meV_per_atom": 0, "magnetic_order": "none"}, "run_times": {"this_property": ["Our DFT code, r²SCAN single point with Bader charges (7 atoms, 392 k-points): 24 s on 4 vCPUs (AMD EPYC)."]}}